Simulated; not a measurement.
{"what": "The passage of one Au atom through monolayer 1H-MoS₂ with no defect, at 4% biaxial tension.", "series": ["Metals through monolayer 1H-MoS₂ with no defect, at 4% biaxial tension (the metal changes)", "Au through monolayer 1H-MoS₂ with no defect, under biaxial tension (the strain changes)"], "method": "Plane-wave PAW DFT in our DFT code, with a smooth cutoff about 450 eV, Gaussian smearing of 0.01 eV, a dipole correction and a search for lower electronic states at each minimum and top. Structures, and every value that names no other method, are from r²SCAN+rVV10 on Γ alone, at its own lattice constant. The values of HSE06+rVV10, rev-vdW-DF2, RPBE are single points at those structures, and not their own minima or saddles. HSE06's rVV10 has our DFT code's own fitted damping. RPBE has no dispersion. Each value under energies includes the change that r²SCAN+rVV10 gave on a Γ-centred 3×3 k-mesh. The periodic cell is neutral, with one guest, and the sheet free-standing, with no substrate, metal film or field. Energies are static, with no zero-point or thermal terms, and with collinear spin and no spin–orbit coupling.", "search": "The learned potential PET-MAD-S 1.6 proposed the structures: it dropped the atom on up to ten spots of each face (or of one, where they're alike) and put it at 16 random places in the sheet, all within 2.5 Å of the cell's middle, and relaxed 7 ways through, of which 1 had its minima relaxed in DFT. The minima and tops given here were then relaxed in r²SCAN+rVV10, with every atom free and the cell fixed, the tops by a climbing elastic band. The atom was also dropped on any of the usual sites that those lacked in r²SCAN+rVV10 itself. The path is the lowest over all those hops, which may be joined through copies by symmetry. Hops that looked far lower than the highest weren't climbed. No path was tried on which the atom stays behind in place of one of the sheet's, so a lower route may exist. The landings and the path were chosen on the coarser k-mesh. In choosing the deepest minimum, three more within 0.15 eV of the lowest were also compared on the finer one.", "lab_check": "The barriers are unchecked, as we found no measured one for a metal's passage through a known opening. Against related measurements, mostly on supported sheets or bulk crystals, r²SCAN+rVV10 missed two of our marks. Taking a top under the free atom's energy plus 0.3 eV as passable, it gave 4 of 5 reported outcomes (3 of them inferred with DFT's help), but not the only one that was blocked, Au at bilayer silica. For K on graphene it gave a binding 46% (0.46 eV) stronger, and a height just over 7% lower, than those on graphite, against marks of 25% and 7%. It met our marks on 6 bond lengths in graphene's holes (1.2% off on average; 4 are EXAFS fits of N-doped carbon powders) and on adatoms' sites and magnetism (5 of 6 right, but not Co's site).", "known_errors": "The search can miss a lower path or minimum. A second one, with other random starts and twice the effort, moved 5 of 58 random cases' barriers by over 0.1 eV: one down by 0.4 eV (53%), and four up by 8 to 14%. Another learned potential led DFT to a barrier over 0.1 eV lower in 2 of 27 (by 4 to 5%), and to such a deeper minimum in 1 of 28 (by 7% of its binding). Cells about twice as large moved 10 barriers by 0.05 eV on average (1.5% of their mean, but 45% of the smallest), and their binding energies by up to 7%, though the cases that depend most on the k-mesh weren't among them. In 4 cases VASP, on the same structures, differed by up to 0.02 eV in the barrier (at most 8%) and up to 0.13 eV in the binding energy (29% of that one).", "definitions": "A minimum counts if the guest has pulled none of the sheet's atoms from its place, or else only where no other was found. A landing is the lowest such one that an atom dropped from that side relaxed into, which can lie within the sheet, or at which the proposed paths stopped at over 2.1 Å from the middle on that side, if the way from there has the same top. A barrier is the path's top over that landing, so it leaves out the energy to get away again afterwards. The binding energy is the free atom's and the empty sheet's, less that of the deepest minimum that counts, which needn't lie on the path. A height is over the sheet's middle plane, as that lies about the atom. The solid metal is fcc Au.", "empty_sheet": {"cell": "Mo27S54", "unstrained_lattice_constant_A": 3.172, "faces_are_alike": true, "widest_straight_channel_radius_to_the_nuclei_A": 1.9, "cell_moment_muB": {"r²SCAN+rVV10": 0.0, "HSE06+rVV10": 0.0, "rev-vdW-DF2": 0.0, "RPBE": 0.0}, "highest_filled_and_lowest_empty_level_from_the_upper_vacuum_eV": {"r²SCAN+rVV10": [-5.91, -5.02], "HSE06+rVV10": [-6.21, -4.96]}}, "free_atom_moment_muB": {"r²SCAN+rVV10": 1.0, "HSE06+rVV10": 1.0, "rev-vdW-DF2": 1.0, "RPBE": 1.0}, "energies": {"barrier_from_above_eV": {"r²SCAN+rVV10": 3.0, "HSE06+rVV10": 2.31, "rev-vdW-DF2": 3.19, "RPBE": 3.87}, "binding_energy_eV": {"r²SCAN+rVV10": 1.07, "HSE06+rVV10": 0.83, "rev-vdW-DF2": 0.94, "RPBE": 0.39}, "top_over_the_free_atom_eV": {"r²SCAN+rVV10": 1.93, "HSE06+rVV10": 1.48, "rev-vdW-DF2": 2.25, "RPBE": 3.48}, "deepest_minimum_over_the_solid_metal_eV": {"r²SCAN+rVV10": 2.74}, "top_over_the_solid_metal_eV": {"r²SCAN+rVV10": 5.74}}, "agreement": {"barrier_from_above": "The 4 functionals span 1.56 eV (52% of r²SCAN+rVV10's value), and agree on the sign.", "binding_energy": "The 4 functionals span 0.68 eV (64% of r²SCAN+rVV10's value), and agree on the sign.", "top_over_the_free_atom": "The 4 functionals span 2.00 eV (104% of r²SCAN+rVV10's value), and agree on the sign."}, "rates": {"about": "log₁₀ of the passages a second of an atom at the upper landing, by Arrhenius's law with an assumed, and not calculated, attempt frequency of 10¹³ per second. It leaves out getting away on the far side, and the atom's leaving by easier ways.", "at_100_C": {"r²SCAN+rVV10": -27.5, "HSE06+rVV10": -18.2, "rev-vdW-DF2": -30.1, "RPBE": -39.3, "spread_in_decades": 21.1}, "at_400_C": {"r²SCAN+rVV10": -9.5, "HSE06+rVV10": -4.3, "rev-vdW-DF2": -10.9, "RPBE": -16.0, "spread_in_decades": 11.7}}, "landing_from_above": {"height_A": 3.79, "nearest_neighbours_A": {"S": [2.29]}, "guest_hirshfeld_moment_muB": 0.62, "guest_bader_charge_e": -0.05, "largest_move_of_a_sheet_atom_A": 0.03, "cell_moment_muB": {"r²SCAN+rVV10": 1.0, "HSE06+rVV10": 1.0, "rev-vdW-DF2": 1.0, "RPBE": 1.0}, "highest_filled_and_lowest_empty_level_from_the_upper_vacuum_eV": {"r²SCAN+rVV10": [-5.25, -5.09], "HSE06+rVV10": [-5.21, -5.0]}}, "top_of_the_path": {"height_A": -0.0, "nearest_neighbours_A": {"S": [2.41, 2.41], "Mo": [2.56, 2.69, 2.98, 3.08]}, "guest_hirshfeld_moment_muB": 0.04, "guest_bader_charge_e": -0.06, "sheet_bonds_opened": ["Mo–S from 2.44 to 4.48 Å", "Mo–S from 2.44 to 4.48 Å"], "sheet_bonds_made": ["Mo–S from 4.10 to 2.52 Å", "Mo–S from 4.10 to 2.52 Å"], "largest_move_of_a_sheet_atom_A": 1.66, "cell_moment_muB": {"r²SCAN+rVV10": 1.0, "HSE06+rVV10": 1.0, "rev-vdW-DF2": 1.0, "RPBE": 1.0}, "highest_filled_and_lowest_empty_level_from_the_upper_vacuum_eV": {"r²SCAN+rVV10": [-5.71, -5.26], "HSE06+rVV10": [-6.07, -5.15]}, "energy_of_bending_the_sheet_alone_eV": 5.29}, "path": {"about": "From above to below, in r²SCAN+rVV10, without the finer mesh. Energies count from the landing from above, and the images' include the smearing's entropy.", "steps": [{"minimum_eV": 0.0, "height_A": 3.79, "nearest_neighbours_A": {"S": [2.29]}}, {"hop": "climbed", "top_eV": 2.94, "images_height_A": [3.79, 3.17, 2.06, 1.25, -0.0, -1.25, -2.05, -3.18, -3.79], "images_eV": [0.0, 0.19, 0.96, 2.3, 2.94, 2.3, 0.95, 0.18, 0.0], "images_cell_moment_muB": [1.0, 1.0, 1.0, 1.0, 1.0, 1.0, 1.0, 1.0, 1.0]}, {"minimum_eV": 0.0, "height_A": -3.79, "nearest_neighbours_A": {"S": [2.29]}}]}, "structures": {"about": "Cartesian positions in Å, from r²SCAN+rVV10, of the guest and of 24 of the sheet's atoms about its way.", "cell": [[14.847, 8.572, 0.0], [-14.847, 8.572, 0.0], [0.0, 0.0, 17.0]], "empty": ["Mo 3.30 1.90 0.00", "Mo 0.00 1.90 0.00", "S 1.65 0.95 1.52", "S 1.65 0.95 -1.52", "S 0.00 3.81 1.52", "S 0.00 3.81 -1.52", "Mo -3.30 -3.81 0.00", "S -1.65 -4.76 1.52", "S -1.65 -4.76 -1.52", "Mo 0.00 -3.81 0.00", "S 1.65 -4.76 1.52", "S 1.65 -4.76 -1.52", "Mo -1.65 -0.95 0.00", "S 0.00 -1.90 1.52", "S 0.00 -1.90 -1.52", "Mo 1.65 -0.95 0.00", "S 3.30 -1.91 1.52", "S 3.30 -1.91 -1.52", "Mo -4.95 -0.95 0.00", "S -3.30 -1.90 1.52", "S -3.30 -1.90 -1.52", "Mo -3.30 1.91 0.00", "S -1.65 0.95 1.52", "S -1.65 0.95 -1.52"], "landing_from_above": ["Au -0.03 -1.88 3.78", "Mo 3.30 1.91 0.00", "Mo 0.00 1.90 0.00", "S 1.65 0.95 1.52", "S 1.65 0.96 -1.52", "S 0.00 3.81 1.52", "S 0.00 3.81 -1.52", "Mo -3.30 -3.81 0.00", "S -1.65 -4.77 1.52", "S -1.65 -4.77 -1.52", "Mo 0.00 -3.82 -0.01", "S 1.65 -4.77 1.52", "S 1.65 -4.77 -1.52", "Mo -1.66 -0.95 -0.01", "S 0.00 -1.90 1.48", "S 0.00 -1.91 -1.52", "Mo 1.66 -0.95 -0.01", "S 3.30 -1.90 1.52", "S 3.31 -1.90 -1.52", "Mo -4.95 -0.95 0.00", "S -3.30 -1.90 1.52", "S -3.31 -1.90 -1.52", "Mo -3.30 1.91 0.00", "S -1.65 0.95 1.52", "S -1.65 0.96 -1.52"], "top_of_the_path": ["Au -0.67 -0.89 0.00", "Mo 3.33 1.87 0.00", "Mo 0.04 2.00 0.00", "S 1.71 0.91 1.49", "S 1.71 0.91 -1.49", "S 0.00 3.87 1.53", "S 0.00 3.87 -1.53", "Mo -3.42 -3.79 0.00", "S -1.62 -4.63 1.49", "S -1.62 -4.63 -1.49", "Mo 0.21 -3.84 0.00", "S 1.80 -4.84 1.51", "S 1.80 -4.84 -1.51", "Mo -3.15 -0.23 0.00", "S 0.56 -2.12 1.67", "S 0.56 -2.12 -1.67", "Mo 2.01 -1.10 0.00", "S 3.59 -2.01 1.55", "S 3.59 -2.01 -1.55", "Mo -5.44 -1.22 0.00", "S -3.71 -1.98 1.57", "S -3.71 -1.98 -1.57", "Mo -3.26 2.30 0.00", "S -1.73 1.12 1.52", "S -1.73 1.12 -1.52"]}, "run_times": ["relaxation with r²SCAN+rVV10 in our DFT code (3 atoms): 6 s on 8 vCPUs (AMD EPYC).", "starting structures, relaxed by the learned potential PET-MAD-S 1.6 (81 atoms): 59 s on 4 vCPUs (AMD EPYC).", "r²SCAN+rVV10 relaxations in our DFT code, with searches for lower electronic states, 7 runs (81 to 82 atoms): 165 to 611 s each on 16 vCPUs (AMD EPYC, AMD EPYC 9755, Intel Xeon).", "a search for resting places and paths, by the learned potential PET-MAD-S 1.6 (82 atoms): 531 s on 8 vCPUs (Intel Xeon).", "r²SCAN+rVV10 climbing elastic band in our DFT code, with a search for lower electronic states at its top (82 atoms): 3,026 s on 16 vCPUs (Intel Xeon).", "single points in our DFT code, with searches for lower electronic states, by r²SCAN+rVV10, rev-vdW-DF2, RPBE, 7 runs (1 to 82 atoms): 32 to 1,090 s each on 16 vCPUs (AMD EPYC, AMD EPYC 9755, Intel Xeon 6975P-C).", "HSE06+rVV10 single point in our DFT code, started from r²SCAN+rVV10's, with searches for lower electronic states, 2 runs (82 atoms): 32 to 70 s each on one H100.", "single points in our DFT code, with searches for lower electronic states, by r²SCAN+rVV10 (81 atoms): 144 s on 16 vCPUs (AMD EPYC).", "HSE06+rVV10 single point in our DFT code, started from r²SCAN+rVV10's, with searches for lower electronic states, 2 runs (1 to 81 atoms): 14 to 32 s each on one H200.", "r²SCAN+rVV10 relaxation of the solid metal in our DFT code (1 atoms): 7 s on 8 vCPUs (AMD EPYC)."]}